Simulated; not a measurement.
{"formula": "Ca2AgSi3", "space_group": "Fmmm", "property": "surface energy and work function", "of": {"face": "(0 0 1)", "terminations": ["2 Ca, with AgSi at 1.23 Å beneath it as cut", "AgSi, with 2 Si at 1.20 Å beneath it as cut"]}, "method": {"name": "r²SCAN on a slab", "program": "dft", "known_error": "In our r²SCAN tests, work functions were 0.2 eV too low on average and up to 0.7 (37 faces of 16 crystals), and five elements' mean surface energies within 21% of measurement; compounds' are untested."}, "notes": ["Those differ slightly, which adds to the error of any difference between the runs, and can by itself fail a check.", "The surface stress is rough: in our test on one face of a metal, it went from 0.8 to 1.9 N/m with the mesh and the thickness.", "The cut breaks 22.3 Ca–Si (3.25 Å), 11.1 Ca–Ag (3.23 Å) and 5.6 Ag–Si (2.46 Å) bonds per nm², for the two new faces together.", "The slab's two sides differ, so its energy and stress are their means, and any pair of numbers is in the order of the terminations.", "The slab is bare and stoichiometric. A learned potential (PET-OMat) chose its cut and starting positions, from which r²SCAN relaxed it, with its middle held. A reconstruction may have been missed, and no other thickness was tried."], "values": {"mean_surface_energy_J_per_m2": 1.26, "work_function_eV": [2.83, 4.9], "mean_tensile_surface_stress_averaged_over_directions_N_per_m": 0.6, "outer_atoms_move_out_from_slab_middle_A": [{"Ca": -0.23}, {"Si": 0.19, "Ag": -0.23}]}, "structure": {"cell": {"a": 8.295, "b": 8.657, "c": 14.351}, "sites": [["Ca", "8f", 0.25, 0.25, 0.25], ["Ca", "8h", 0, 0.2473, 0], ["Ag", "8i", 0, 0, 0.3334], ["Si", "8i", 0, 0, 0.162], ["Si", "16n", 0.2441, 0, 0.081]], "relaxed_in": "r²SCAN", "starting_structure": "a measured one from the Crystallography Open Database", "slab": {"atoms": 24, "thickness_A": 14.4, "surface_cell": {"a": 5.99, "b": 5.99, "gamma": 92.4}}}, "ground_state": {"method": "r²SCAN", "program": "dft", "energy_above_hull_meV_per_atom": 0, "magnetic_order": "none"}, "notes_on_the_results": {"notes": ["Another cut of this face gives 1.28 J/m²."]}, "run_times": {"this_property": ["The learned potential PET-OMat, first guess at the structure, which DFT may not use (12 atoms): 8 s on 4 vCPUs (Intel Xeon).", "The learned potential PET-OMat, screening and relaxations of candidate slabs, 3 runs (at most 112 atoms): from 35 s (1 face) to 3.2 min (13 faces) on 16 vCPUs (AMD EPYC), summing to 4.6 min.", "r²SCAN relaxation in a fixed cell, 6 runs (cell with vacuum): from 26 s (24 atoms, 49 k-points, 5 steps) to 67 s (48 atoms, 25 k-points, 6 steps) on 16 vCPUs (AMD EPYC), summing to 4.1 min.", "r²SCAN single point, 9 runs: from 19 s (12 atoms, 735 k-points) to 68 s (48 atoms, 49 k-points, cell with vacuum) on 16 vCPUs (AMD EPYC), summing to 5.6 min.", "r²SCAN single point (36 atoms, 49 k-points, cell with vacuum): 86 s on 16 vCPUs (AMD EPYC).", "Together these used 4.2 vCPU-hours.", "These runs were for 6 cuts of its faces together."]}}